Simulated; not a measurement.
{"formula": "CaZnOSe", "space_group": "P6_3mc", "property": "spin–orbit splittings at the band edges", "method": {"name": "r²SCAN with spin–orbit coupling", "program": "dft", "known_error": "In our tests on 11 semiconductors with no atom heavier than tellurium, r²SCAN's split-off energies were typically 5% under the measured ones (in Carrier and Wei, arXiv:cond-mat/0403409), while its gaps are usually too narrow, and its spin splittings have had only one test against measurement (Sakano et al., arXiv:1205.3005)."}, "notes": ["The bands, and so the gap, were made self-consistent with spin–orbit coupling, with no atom moved.", "The remaining notes are on the crystal's structure and ground state.", "The gap in r²SCAN is typically 20 to 30% too narrow, by our tests."], "structure": {"cell": {"a": 3.862, "c": 11.58}, "sites": [["Ca", "2b", "1/3", "2/3", 0], ["Zn", "2a", 0, 0, 0.2161], ["O", "2a", 0, 0, 0.0522], ["Se", "2b", "1/3", "2/3", 0.3035]], "relaxed_in": "r²SCAN", "starting_structure": "a calculated one, made by putting other elements into a structure from the Materials Project or the Crystallography Open Database and relaxing it with the learned potential PET-OMat"}, "values": {"r²SCAN_gap_without_the_coupling_eV": 2.73, "r²SCAN_gap_with_the_coupling_eV": 2.62, "valence_top_at": "Γ", "conduction_bottom_at": "Γ", "valence_spin_splitting_meV": 0, "valence_spin_splitting_coefficient_α_eV_Å": "under 0.05", "conduction_spin_splitting_meV": 0, "conduction_spin_splitting_coefficient_α_eV_Å": 0.13}, "ground_state": {"method": "r²SCAN", "program": "dft", "energy_above_hull_meV_per_atom": 24, "magnetic_order": "none"}, "notes_on_the_results": {"notes": ["Without the coupling, neither edge is a threefold level that lies clear of the other bands, so no split-off energy is given.", "Spins at the valence edge: the band's two branches lie within 1 meV of each other. Near Γ they have no splitting that is linear in k, or one with a coefficient under 0.05 eV Å.", "Spins at the conduction edge: the band's two branches lie within 1 meV of each other. Near Γ they part by 2αk, with a linear coefficient α of 0.13 eV Å across [0 0 1] and next to nothing along it. The spins circle round the point at right angles to k, in Rashba's pattern. Their component along any one axis makes up at most 50% of their squared length, with each direction of k weighted by its splitting squared. Rashba's pattern makes up 100% of the spins' squared length, with the same weights."]}, "run_times": {"this_property": ["r²SCAN+SOC single point with band energies (8 atoms, 72 k-points, with a search for the band edges over many further k-points): 19 s on 16 vCPUs (AMD EPYC)."]}}